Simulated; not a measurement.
{"formula": "C9H17NO6", "space_group": "P2_1", "property": "piezoelectric response", "method": {"name": "r²SCAN+rVV10, from the Berry phases and stresses of strained cells, the Born charges and the vibrations at Γ, at 0 K, with the response to a field in r²SCAN", "program": "dft", "known_error": "In our tests of r²SCAN on three crystals like wurtzite, d₃₃ was 2 to 20% from the measured one, and a soft crystal's coefficients, or those whose electrons' and atoms' parts largely cancel, can be much further off."}, "notes": ["The H nuclei's zero-point motion is left out, and can change the response greatly where a hydrogen bond is short or a group of atoms turns easily.", "The coefficients are the independent ones of one domain, in Voigt's notation, with x along a and y in the plane of a and b. e is for a held strain, and d for a free crystal. Both change sign in the inverted crystal.", "The remaining notes are on the crystal's structure and ground state.", "The gap in r²SCAN+rVV10 is typically 20 to 30% too narrow, by our tests."], "caution": "Some of these results are doubtful; see the notes after them.", "values": {"largest_longitudinal_e_C_per_m2": null, "largest_longitudinal_d_pC_per_N": null, "largest_shear_d_pC_per_N": null, "size_of_hydrostatic_d_pC_per_N": null, "largest_longitudinal_g_mV_m_per_N": null, "largest_thickness_coupling_k2_percent": null, "largest_shear_thickness_coupling_k2_percent": null, "largest_clamped_film_e31f_C_per_m2": null, "largest_harvesting_figure_GPa": null, "e_C_per_m2": null, "d_pC_per_N": null}, "structure": {"cell": {"a": 4.753, "b": 16.596, "c": 6.528, "beta": 100.17}, "sites": [["C", "2a", -0.0043, 0, 0.2724], ["C", "2a", 0.0178, 0.7551, 0.1664], ["C", "2a", 0.0573, 0.1655, 0.8216], ["C", "2a", 0.1327, 0.9499, 0.6321], ["C", "2a", 0.1987, 0.2051, 0.1763], ["C", "2a", 0.2927, 0.1525, 1.0103], ["C", "2a", 0.2481, 0.9758, 0.4371], ["C", "2a", 0.3817, 0.9345, 0.8086], ["C", "2a", 0.4237, 0.2219, 0.3662], ["H", "2a", 0.0079, 0.1789, 0.2217], ["H", "2a", 0.0471, 0.8136, 0.8837], ["H", "2a", 0.0157, 1.0018, 0.6791], ["H", "2a", 0.0774, 0.2933, 0.7284], ["H", "2a", 0.1276, 0.628, 0.1647], ["H", "2a", 0.1218, 0.1506, 0.6741], ["H", "2a", 0.2319, 0.3979, 0.4794], ["H", "2a", 0.3229, 0.0899, 0.0583], ["H", "2a", 0.2465, 0.7671, 0.1961], ["H", "2a", 0.2765, 0.318, 0.0553], ["H", "2a", 0.2168, 0.4747, 1.0115], ["H", "2a", 0.3376, 0.2575, 0.4811], ["H", "2a", 0.38, 0.9093, 0.2231], ["H", "2a", 0.3805, 0.0296, 0.4763], ["H", "2a", 0.4996, 0.1738, 0.9798], ["H", "2a", 0.395, 0.7548, 0.6746], ["H", "2a", 0.4973, 0.6646, 0.5642], ["O", "2a", 0.0276, 0.4576, 0.8978], ["O", "2a", 0.0444, 0.3815, 0.4025], ["O", "2a", 0.1635, 0.5544, 0.6945], ["O", "2a", 0.3943, 0.8706, 0.9129], ["O", "2a", 0.4158, 0.9127, 0.3743], ["O", "2a", 0.4371, 0.491, 0.1621], ["N", "2a", 0.1015, 0.2805, 0.0537]], "relaxed_in": "r²SCAN+rVV10", "starting_structure": "a measured one from the Crystallography Open Database"}, "ground_state": {"method": "r²SCAN+rVV10", "program": "dft", "energy_above_hull_meV_per_atom": 132, "magnetic_order": "none"}, "notes_on_the_results": {"notes": ["The numbers that follow are only as calculated, and are too unsure to count as results. A small error in the forces would change the coefficients e by more than a quarter, mostly through the vibration at 59 cm⁻¹. That vibration's kinetic energy is 56% C, 29% O and 10% H.", "Piezoelectric stress coefficients, with x along a and y in the plane of a and b: e₁₄ = 0.06, e₁₆ = 0.01, e₂₁ = 0.09, e₂₂ = −0.05, e₂₃ = 0.12, e₂₅ = 0.03, e₃₄ = 0.06 and e₃₆ = 0.02 C/m². Strain coefficients, for a free crystal, as calculated but too unsure to count: d₁₄ = 16.8, d₁₆ = 6.7, d₂₁ = 2.6, d₂₂ = −4.1, d₂₃ = 3.5, d₂₅ = −3.6, d₃₄ = 16.0 and d₃₆ = 7.5 pC/N.", "Elastic constants, with the atoms free and no field: C₁₁ = 32.0, C₁₂ = 13.5, C₁₃ = 25.7, C₂₂ = 31.3, C₂₃ = 9.6, C₃₃ = 47.3, C₄₄ = 5.0, C₅₅ = 18.1, C₆₆ = 9.1, C₁₅ = 7.6, C₂₅ = −2.4, C₃₅ = 17.8 and C₄₆ = −2.8 GPa.", "The longitudinal e is largest in size along (x, y, z) = (0.42, 0.53, 0.73), at +0.11 C/m². Of that, −0.01 comes from the electrons with the atoms held, and +0.12 from the atoms' shifts, to which the vibration at 59 cm⁻¹ (56% C, 29% O and 10% H, by kinetic energy) gives +0.10.", "The coupling k² of a plate's longitudinal thickness vibration is too unsure to count as a result, since a strain or a vibration is so soft that a small error in its stiffness would change it by more than a quarter. A shear thickness vibration's k² is too unsure to count as a result, since a small error in the forces would change it by more than a quarter.", "In a film that its substrate holds in the plane, the transverse coefficient e₃₁,f, which is the charge on its faces for a stretch in the plane, is up to 0.15 C/m² in size, with the film's normal along b. With that normal, e₃₁,f is +0.15 C/m² for a stretch along (x, y, z) = (0.46, 0.00, 0.89), against +0.10 for one across that. Of the +0.15, 0.00 comes from the electrons with the atoms held, and +0.15 from the atoms' shifts. The harvesting figure e₃₁,f²/ε is up to 0.74 GPa, with the normal along b, where the film's relative permittivity is 3.5.", "The strain coefficients d are too unsure to count one by one, since together they would change by more than a quarter with C₁₁, C₂₂, … C₆₆ each 1 GPa stiffer and the vibrations stiffer by their likely error. Most of that change comes from the vibrations, the lowest of which is at 21 cm⁻¹. So stiffened, the largest longitudinal d would be 3.7 pC/N, a plate's largest voltage coefficient g would be 121 mV m/N and the largest shear coefficient would be 5.4 pC/N. The hydrostatic coefficient is too unsure to count as a result, since a small error in the forces would change it by more than a quarter. For a field along the polar axis, in whichever sense gives the larger result, the least of the three principal strain coefficients is −4.1 pC/N.", "Those oversensitive figures came out as follows: the longitudinal k² 0.8%, the shear k² 4.0%, the largest longitudinal d 9.3 pC/N, a plate's largest g 206.5 mV m/N, the largest shear coefficient 24.4 pC/N and the hydrostatic coefficient 1.9 pC/N.", "The lowest vibration at Γ, at 21 cm⁻¹, is too near zero to tell whether the crystal would distort.", "The remaining notes are on the crystal's structure and ground state.", "Its volume ends 7% smaller than in the measured structure from which it began. The calculation leaves out thermal and zero-point expansion."]}, "run_times": {"this_property": ["r²SCAN+rVV10 finite-difference Γ-point phonons with their ground state (66 atoms, 20 k-points): 20 min on 16 vCPUs (Intel Xeon).", "r²SCAN DFPT permittivity and Born charges with their ground state (66 atoms, 20 k-points, further k-points of its own for the field's response): 41 s on 16 vCPUs (Intel Xeon).", "r²SCAN+rVV10 single point with Berry-phase polarisation, 9 runs (66 atoms, 48 k-points): 10 to 35 s each on 16 vCPUs, summing to 3.5 min.", "Together these used 6.4 vCPU-hours."]}}